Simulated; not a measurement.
{"formula": "Fr2KCrF6", "space_group": "Fm-3m", "property": "effective masses", "method": {"name": "r²SCAN+U without spin–orbit coupling or phonons, as the bare bands' conductivity masses, averaged over each edge's carriers at 300 K", "program": "The DFT code and BoltzTraP2 26.3.1"}, "notes": ["The distance to the next band is the least at one k-point, among the states within 0.1 eV of the edge.", "A density-of-states mass is that of one band with both spins which would hold as many carriers.", "Spin–orbit coupling on its heavy atoms can change the masses markedly.", "The moments are held in their order, which a real crystal may have lost at 300 K. Another order, even of nearly the same energy, can halve or double a heavy mass.", "Values are capped at 50 mₑ. A heavier mass is only rough, and the interpolation's noise can make it far too light.", "These masses can depend strongly on the U, and with the same U two codes differed by a quarter in one of our tests. Real carriers in such a crystal may hop as small polarons, which are left out.", "The remaining notes are on the crystal's structure and ground state.", "Nearly all the compounds of Fr from which the hull is built are copies of like elements' compounds, so a missing competing phase is likelier than usual.", "In our tests on five chlorides and bromides, the gap in r²SCAN with a U was up to 1.5 eV too narrow. We have tested no fluoride, whose gap may be several eV too narrow.", "r²SCAN+U can choose the wrong magnetic order, or give one to a crystal that really has none."], "caution": "Some of these results are doubtful; see the notes after them.", "values": {"electron_mass_mₑ": 5.0, "electron_density_of_states_mass_mₑ": 5.3, "effective_density_of_conduction_states_at_300_K_per_cm3": 3.1e+20, "conduction_bottom_at": "X", "distance_to_the_next_conduction_band_of_its_spin_eV": 0.04, "distance_to_the_conduction_bottom_of_the_other_spin_eV": 0.86, "hole_mass_mₑ": "over 50", "hole_density_of_states_mass_mₑ": 31, "effective_density_of_valence_states_at_300_K_per_cm3": 4.2e+21, "valence_top_at": "Γ", "distance_to_the_next_valence_band_of_its_spin_eV": 0.0, "distance_to_the_valence_top_of_the_other_spin_eV": 2.21}, "structure": {"cell": {"a": 9.098}, "sites": [["Fr", "8c", 0.25, 0.25, 0.25], ["K", "4a", 0, 0, 0], ["Cr", "4b", 0.5, 0.5, 0.5], ["F", "24e", 0.2881, 0, 0]], "relaxed_in": "r²SCAN+U (U = 1 eV on Cr)", "starting_structure": "a guess, made by putting other elements into another crystal's structure, with its cell estimated from like compounds, by learned potentials and a fit to DFT's volumes"}, "ground_state": {"method": "r²SCAN+U", "program": "dft", "energy_above_hull_meV_per_atom": 0, "magnetic_order": "ferromagnetic", "kind_of_order_is_decided_in_this_method": false}, "notes_on_the_results": {"notes": ["Holes, whose edge lies at Γ: 57 mₑ in all directions. Their density-of-states mass, that of one band with both spins which would hold as many carriers as all their valleys do, is 30.6 mₑ. Three bands of one spin meet at the edge, to within 5 meV. The other spin's edge lies about 2.21 eV lower.", "The remaining notes are on the crystal's structure and ground state.", "The magnetic order is undecided, since the lowest states are too close to rank with confidence."], "on_the_method": {"known_error": "We have no test on magnets or on bands as narrow as its electrons' and holes', whose masses depend strongly on the functional and the U, and whose real carriers often hop as small polarons."}}, "run_times": {"this_property": ["r²SCAN+U single point with band energies (10 atoms, 6×6×6 k-mesh, bands at 20 k-points, spin-polarised): 16 s on 4 vCPUs (AMD EPYC).", "r²SCAN+U single point with band energies, 3 runs (10 atoms, 6×6×6 k-mesh, spin-polarised): from 9 s (bands at 94 k-points) to 20 s (bands at 320 k-points) on 16 vCPUs (AMD EPYC), summing to 49 s.", "BoltzTraP2, band interpolation and Boltzmann transport (10 atoms, 5 bands, 74 irreducible k-points): 5 s on 4 vCPUs (AMD EPYC).", "Together these used 14 vCPU-minutes."]}}